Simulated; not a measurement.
{"formula": "La5AuSe4", "space_group": "Immm", "property": "Bader charges", "method": {"name": "r²SCAN+rVV10, with Bader's analysis of the density", "program": "our DFT code", "known_error": "In our tests on over 100 crystals, our DFT code's and VASP's mean charges of an element differed by 0.01 e in the median, and by about 0.3 e at most, in perchlorates, where our DFT code's match a calculation with all the electrons."}, "notes": ["A Bader charge is not an oxidation state: in a salt it's usually smaller, and in an alloy it also counts how the atoms share the space.", "Our own script averages the atoms' charges, and gives any maximum of the density on a bond between two like atoms of a non-metal or metalloid to those atoms.", "Electrons between the atoms, as in an electride, count as an atom's unless the density has a maximum there.", "The values leave out spin–orbit coupling."], "structure": {"cell": {"a": 4.279, "b": 6.144, "c": 21.75}, "sites": [["La", "2a", 0, 0, 0], ["La", "4i", 0, 0, 0.199], ["La", "4i", 0, 0, 0.4002], ["Au", "2d", 0.5, 0, 0.5], ["Se", "4j", 0.5, 0, 0.1011], ["Se", "4j", 0.5, 0, 0.299]], "relaxed_in": "r²SCAN+rVV10", "starting_structure": "a calculated one from the Alexandria database"}, "values": {"mean_charges_e": {"La": 1.57, "Au": -1.85, "Se": -1.5}, "mean_basin_volumes_Å3": {"La": 23.4, "Au": 37.0, "Se": 33.0}}, "ground_state": {"method": "r²SCAN+rVV10", "program": "our DFT code", "energy_above_hull_meV_per_atom": 24, "magnetic_order": "none"}, "run_times": {"this_property": ["Our DFT code, r²SCAN+rVV10 single point with Bader charges (10 atoms, 336 k-points): 18 s on 16 vCPUs (AMD EPYC)."]}}